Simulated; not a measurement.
{"formula": "Na2Ag2PaTe4", "space_group": "C2/m", "property": "effective masses", "method": {"name": "r²SCAN+rVV10 without spin–orbit coupling or phonons, as the bare bands' conductivity masses, averaged over each edge's carriers at 300 K", "program": "The DFT code and BoltzTraP2 26.3.1", "known_error": "We have no test on magnets or on bands as narrow as its holes', whose masses depend strongly on the functional, and whose real carriers often hop as small polarons."}, "notes": ["A carrier's mass is the harmonic mean over directions.", "The distance to the next band is the least at one k-point, among the states within 0.1 eV of the edge.", "The masses are averaged over magnetic domains.", "The moments are held in their order, which a real crystal may have lost at 300 K. Another order, even of nearly the same energy, can halve or double a heavy mass.", "Values are capped at 50 mₑ. A heavier mass is only rough, and the interpolation's noise can make it far too light.", "In reality an actinide's 5f bands are much changed by spin–orbit coupling and by correlation, which are left out, so the figures for any edge that is made of them are only a rough guide.", "The remaining notes are on the crystal's structure and ground state.", "Few compounds of Pa have been made, so a missing competing phase is likelier than usual.", "A partly filled 5f shell has several states in r²SCAN, and a calculation can end in one that is up to 0.1 eV per atom above the lowest, with another gap and another ranking of the magnetic orders.", "With moments on an open 5f shell, the gap in r²SCAN+rVV10 was typically one to two thirds of HSE06's in our tests, both without spin–orbit coupling, which may narrow them.", "With spin–orbit coupling a gap in r²SCAN+rVV10 is usually too narrow, so it needn't be nearer the real one than the gap without.", "r²SCAN+rVV10 can choose the wrong magnetic order, or give one to a crystal that really has none."], "caution": "Some of these results are doubtful; see the notes after them.", "values": {"electron_mass_mₑ": 2.6, "electron_masses_by_direction_mₑ": {"at 15° from c": 1.2, "along b": 5.4, "at 15° from the normal to the bc plane": 6.9}, "electron_density_of_states_mass_mₑ": 2.5, "effective_density_of_conduction_states_at_300_K_per_cm3": 1e+20, "distance_to_the_next_conduction_band_of_its_spin_eV": 0.18, "hole_mass_mₑ": "over 50", "hole_masses_by_direction_mₑ": {"at 3° from a": 48, "along b": "over 50", "at 3° from the normal to the ab plane": "over 50"}, "hole_density_of_states_mass_mₑ": 19, "effective_density_of_valence_states_at_300_K_per_cm3": 2.2e+21, "distance_to_the_next_valence_band_of_its_spin_eV": 0.28}, "structure": {"cell": {"a": 15.883, "b": 4.419, "c": 8.164, "beta": 115.02}, "sites": [["Na", "4i", 0.1337, 0, 0.5703], ["Ag", "4i", 0.3118, 0, 0.002], ["Pa", "2a", 0, 0, 0], ["Te", "4i", 0.2126, 0, 0.2338], ["Te", "4i", 0.5034, 0, 0.7368]], "relaxed_in": "r²SCAN+rVV10", "starting_structure": "a calculated one from the Alexandria database"}, "ground_state": {"method": "r²SCAN+rVV10", "program": "dft", "energy_above_hull_meV_per_atom": 7, "magnetic_order": "antiferromagnetic"}, "notes_on_the_results": {"notes": ["Holes: 48.1 mₑ at 3° from a, 99 along b and 450 at 3° from the normal to the ab plane, with a harmonic mean of 91. Their density-of-states mass, with all bands and valleys, is 19.5 mₑ. At the edge's own wavevector, the next band of its spin lies 0.93 eV lower. Among the states within 0.1 eV of the edge, that vertical distance falls to about 0.28 eV.", "The gap of these bands, 0.68 eV, is well under HSE06's, 1.15, so their edges may be other states than the real ones, or have other shapes.", "The magnetic cell is twice as large as the crystal's primitive cell. That folds the bands, so the next band can be the same one, brought from another wavevector.", "The remaining notes are on the crystal's structure and ground state.", "The ground state's moments on protactinium are the spins alone, without the orbital moments that spin–orbit coupling brings. The real moments on protactinium, and their order, may be quite different, or they may vanish.", "The ground state's band edges weren't searched for again with spin–orbit coupling, so its gap with that may be too wide."]}, "run_times": {"this_property": ["r²SCAN+rVV10 single point with band energies, 6 runs (18 atoms, 96 k-points, spin-polarised): from 36 s (bands at 1 k-point) to 4.9 min (bands at 320 k-points) on 16 vCPUs, summing to 14 min.", "BoltzTraP2, band interpolation and Boltzmann transport (18 atoms, 12 bands, 542 irreducible k-points): 8 s on 4 vCPUs (AMD EPYC).", "Together these used 3.7 vCPU-hours."]}}